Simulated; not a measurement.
{"formula": "Ba2Pd5Sb4", "space_group": "Fmmm", "property": "optical response and colour of a metal", "method": {"name": "r²SCAN+rVV10", "program": "dft", "known_error": "In our tests on 21 metals, its reflectance near 633 nm missed the measured one by 4 percentage points in the median, but by 19 to 28 in copper, TiN and AuAl₂, and in an earlier test by 38 in VN."}, "notes": ["The spectrum is that of independent particles, without local fields or spin–orbit coupling. The free electrons' damping isn't calculated, but taken as 0.1 eV. The transitions between bands are smeared by 0.1 eV, and their lifetimes, which would smooth peaks and dips, are left out.", "A reflectance is a flat surface's at normal incidence, and the colour is that of its mirror reflection in daylight. They and ε are means over polarisations. The film is free-standing and has that mean ε, and the sunlight is AM1.5G. The sphere is far smaller than the wavelength, and a value for a range is a mean over photon energy.", "The lowest plasmon is taken as the first energy at which ε₁ rises through zero with an ε₂ under 2, or under 5 if that zero is sharp. The strongest peak of energy loss can lie far higher. Over 8 eV ε₁ often grazes zero, so the plasmon can be many eV wide, and another zero could have counted. Its energy hasn't been tested against measurement."], "structure": {"cell": {"a": 6.226, "b": 11.186, "c": 15.428}, "sites": [["Ba", "8i", 0, 0, 0.3581], ["Pd", "4a", 0, 0, 0], ["Pd", "8e", 0.25, 0.25, 0], ["Pd", "8f", 0.25, 0.25, 0.25], ["Sb", "16m", 0, 0.1597, 0.1254]], "relaxed_in": "r²SCAN+rVV10", "starting_structure": "a calculated one from the Alexandria database"}, "values": {"unscreened_plasma_energy_of_free_electrons_eV": 2.96, "least_unscreened_plasma_energy_over_polarisations_eV": 2.88, "polarisation_of_plasmon_and_onset": "none, as they are those of the mean ε", "lowest_plasmon_eV": 11.46, "interband_onset_eV": null, "reflectance_percent": {"450 nm": 36, "550 nm": 45, "633 nm": 44, "650 nm": 44}, "permittivity_at_633_nm": {"ε1": 0.82, "ε2": 13}, "interband_ε2": {"0.5 eV": 41, "0.75 eV": 35, "1 eV": 34, "1.25 eV": 25, "1.5 eV": 16, "2 eV": 13, "3 eV": 8.6, "5 eV": 7.5}, "colour_CIELAB": {"L*": 73, "a*": -2, "b*": 9, "C*": 9}, "sunlight_absorbed_by_an_opaque_piece_percent": 49, "daylight_through_a_10_nm_film_percent": 37, "width_of_hyperbolic_range_eV": 0.0, "absorption_of_a_small_sphere_in_water_um2_per_um3": {"400 to 700 nm": 21, "700 to 1350 nm": 7.9}, "mean_interband_ε2_from_800_to_2500_nm": 30}, "ground_state": {"method": "r²SCAN+rVV10", "program": "dft", "energy_above_hull_meV_per_atom": 96, "magnetic_order": "none"}, "notes_on_the_results": {"notes": ["The free electrons' plasma energy is 2.96 eV (3.1 along a, 2.9 along b and 2.9 along c). The mean ε₁ first rises through zero at 0.53 eV, but with an ε₂ of 46 that is too damped to count as a plasmon. The lowest zero that is sharp, or has little loss, is the plasmon at 11.46 eV.", "Up to 8 eV, the mean ε₂ of the transitions between bands has a local peak of 41 at 0.5 eV. It is already over 1 at 0.3 eV, the lowest energy that is looked at, so no onset is given. A clear window, in which it stays under 1 just above the plasmon, is looked for only where the plasmon lies under 5 eV.", "At 633 nm, by axis, ε is 3.3 + 9.5i along a, 0.56 + 11i along b and −1.4 + 18i along c. Depending on the polarisation, it reflects 36% along a, 43% along b and 54% along c, a contrast of 17 points by the unrounded values.", "The absorption of a small sphere of it in water has no strong, clear peak between 0.5 and 5 eV, but rises to 52 μm² per μm³ by 5 eV. The sphere's plasmon needs ε₁ near −3.5 and a small ε₂.", "From 1.71 eV to 4.38 eV, ε₁ is negative for one polarisation and positive for another, and that is the widest of several such stretches. But to count as hyperbolic it has to be larger in size than ε₂ in both, and no such range is 0.05 eV wide. Within that stretch it comes nearest at 2.64 eV, where ε is 2.2 + 8.4i along a, 0.81 + 6.1i along b and −2.9 + 11i along c."]}, "run_times": {"this_property": ["r²SCAN+rVV10 single point with independent-particle optics (11 atoms, 240 k-points, 120-point k-mesh for the optics, 196 bands, k·p interpolation between the k-points): 53 s on 16 vCPUs (AMD EPYC)."]}}